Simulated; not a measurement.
{"fragment": "F2", "formula": "F2", "face": "Ir(100)", "about": "Part of a network of reactions for the thermal atomic layer deposition of Ir on itself. The slab was cut from the crystal at rev-vdW-DF2's lattice (a = 3.859 Å), and is 7.7 Å thick, with its lowest 60% of atoms held. In rev-vdW-DF2 its surface energy is 22% above that of the lowest face that was tried, (111). In rev-vdW-DF2's tests of this slab with Cl, CO and an adatom, a finer k-mesh than the energies' moved an energy of adsorption by up to 0.009 eV (0.5%), a wider cell (where the site was the same) by 0.02 eV (0.9%), and more held layers by 0.06 eV (3.3%), where the percentages are of those energies' mean size. This face is as it was cut. A real clean Ir(100) takes on a denser, nearly hexagonal top layer, which many adsorbates undo, and which wasn't calculated.", "method": "Plane-wave PAW DFT. rev-vdW-DF2 made the structures and vibrations, from starts that learned potentials proposed, and r²SCAN+rVV10, optB88-vdW and RPBE are single points on those structures. optB88-vdW is close kin to rev-vdW-DF2, so their agreement shows little, and RPBE has no dispersion, so it binds large fragments too weakly. A star marks what is adsorbed. Each fragment is alone in its cell on a clean face, where a film that grows is crowded and rough. Energies are electronic, with no zero-point energy unless they say so. The slab is Ir80, with its lowest 48 atoms held, in a cell of 1.19 nm² by 25 Å, with a dipole correction. Its k-mesh is 2×2 shifted for structures and 3×3 shifted for energies, which are extrapolated from a Gaussian smearing of 0.2 eV. Each energy had a search for lower electronic states. rev-vdW-DF2's also tested for a magnet, and the other methods have spin only where it found one. Free molecules and solids were relaxed in rev-vdW-DF2 too, in cells and meshes of their own, and each method has one cutoff for them and the slab. Atoms count as bonded within 1.22 times the sum of their covalent radii plus 0.1 Å, and hollows of different stacking aren't told apart. Wavenumbers are with the slab held still, so by the reduced mass the stretch of a bond to one of its atoms is too low, by up to about half where that atom is much the lighter.", "search": "The learned potential PET-MAD relaxed 40 starts, which were made by docking it at random sites. Another learned potential relaxed 48 more starts. DFT relaxed 4 of the proposed structures.", "known_errors": ["Against 9 binding energies of H, O and small molecules on Ru, Rh and Ir, derived from measurements, the mean absolute error was 0.33 eV (29% of the mean size) in rev-vdW-DF2, 0.49 (43%) in r²SCAN+rVV10, 0.33 (29%) in optB88-vdW and 0.29 (25%) in RPBE. In rev-vdW-DF2, all of them were too strong. RPBE's error is mostly that of NH₃ and two alkanes, which it binds too weakly or not at all. In rev-vdW-DF2, 7 differences between them of over 0.2 eV (0.61 on average) were 25% off, and 100% had the right sign. So rev-vdW-DF2 missed our pass mark (0.2 eV and 25%, with differences under 50% off and 85% right in sign). Trends between faces are barely tested. No measured case had a halogen, a precursor or a large ligand, or was on Mo or a compound.", "A random 75 early fragments were searched again, about three times as hard and from another seed. In rev-vdW-DF2 that found a state over 0.1 eV lower (3% of a mean formation energy) in 6 of them, by at most 0.8 eV. The larger ones among them had had about 50 to 65 starts on PET-MAD, where later ones have 112."], "first_starts_that_became_something_else_on_PET-MAD": {"2 F*": 40}, "outcome": "No minimum was found in which it stays whole. In rev-vdW-DF2 the lowest of its starts relaxed to 2 F*.", "run_times": ["a search for a fragment's poses with the learned potential PET-MAD (82 atoms): 114 s on 16 vCPUs (Intel Xeon).", "relaxations with a learned potential, and not DFT (82 atoms): 7 s on one shared H100.", "rev-vdW-DF2 relaxation of a slab, 5 runs (80 to 82 atoms): 58 to 398 s each on 16 vCPUs (AMD EPYC, Intel Xeon).", "rev-vdW-DF2 single point on a slab, with a search for lower electronic states, 2 runs (80 atoms): 29 to 641 s each on 16 vCPUs (AMD EPYC).", "r²SCAN+rVV10 single point on a slab, with a search for lower electronic states (80 atoms): 193 s on 16 vCPUs (AMD EPYC).", "optB88-vdW single point on a slab, with a search for lower electronic states (80 atoms): 49 s on 16 vCPUs (AMD EPYC).", "RPBE single point on a slab, with a search for lower electronic states (80 atoms): 56 s on 16 vCPUs (AMD EPYC)."]}